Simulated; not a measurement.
{"formula": "La2RuGa6", "space_group": "Fm-3m", "property": "Mössbauer parameters", "of": {"nucleus": "99Ru"}, "method": {"name": "r²SCAN", "program": "dft", "known_error": "In our tests its isomer shifts missed 11 measured ones by 0.06 mm/s on average, of a range of 1.9."}, "notes": ["The parameters are for atoms at rest. Velocities are for the γ ray of 89.4 keV.", "The isomer shift is against Ru metal, from the density at the nucleus by a straight line that is fitted to the measured shifts of 11 sites. Four of those are complex ions, which we calculated in salts of our own choice."], "structure": {"cell": {"a": 8.955}, "sites": [["La", "8c", 0.25, 0.25, 0.25], ["Ru", "4a", 0, 0, 0], ["Ga", "24e", 0.2847, 0, 0]], "relaxed_in": "r²SCAN", "starting_structure": "a calculated one from the Alexandria database"}, "values": {"sites": {"Ru": {"isomer_shift_mm_per_s": -0.54, "quadrupole_coupling_mm_per_s": 0}}}, "ground_state": {"method": "r²SCAN", "program": "dft", "energy_above_hull_meV_per_atom": 39, "magnetic_order": "none"}, "notes_on_the_results": {"notes": ["By Löwdin's projections, Ru's d orbitals hold 7.48 electrons. These counts move charge from anions to cations, so they compare only between sites with like neighbours, and to about 0.03 electron."]}, "run_times": {"this_property": ["r²SCAN single point with electric field gradients, 2 runs (9 atoms): 13 s (1,024 k-points) and 20 s (13×13×13 k-mesh) on 4 vCPUs (AMD EPYC).", "r²SCAN single point (9 atoms, 8×8×8 k-mesh): 12 s on 4 vCPUs (AMD EPYC).", "Together these used 3.0 vCPU-minutes."]}}